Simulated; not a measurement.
{"title": "On bare amorphous Al₂O₃, TaCl₅ converts the oxide: one Al atom leaves with Cl ligands, and the rest of the reagent stays", "sort": "conversion", "process": "A model of a step in thermal atomic layer etching. Materials and reagents are varied systematically, so this pair needn't be a known or workable etch.", "surface": "bare amorphous Al₂O₃. The reacting atom is one of the top Al atoms, chosen for its low coordination. It starts with 3 O as neighbours.", "notation": "Each energy is that of its equation's right side less the left, so it's negative where energy is released. What isn't in square brackets is a gas.", "series": [{"series": "On oxides, TaCl₅ converts the oxide: a metal atom leaves with Cl ligands, and the rest of the reagent stays", "what_changes": "the surface", "here": "bare amorphous Al₂O₃"}, {"series": "On bare amorphous Al₂O₃, a reagent converts the oxide: one Al atom leaves with Cl ligands, and the rest of the reagent stays", "what_changes": "the reagent", "here": "TaCl₅"}], "method": {"slab": "The slab was cut from a glass that the learned potential PET-MAD-S 1.6 quenched from the melt, and that r²SCAN+rVV10 relaxed to zero stress. Its lower part is held, and carries three split water molecules. That potential placed the water, and annealed the slab, and r²SCAN+rVV10 then chose among several forms. For this record DFT relaxed all but the 52 held atoms of the slab's 99 (Al₃₆H₆O₅₇), in a periodic cell of 10.36 by 10.70 Å at 90° (1.11 nm²) that is 30 Å high.", "dft": "Plane-wave PAW DFT in our DFT code, with a cutoff of 570 eV (around which the plane waves fade out), the Γ point alone, Gaussian smearing of 0.02 eV and a dipole correction. Each gas is one molecule in a box, at the same cutoff. Structures were converged on r²SCAN+rVV10's own forces, to 0.03 eV/Å unless a doubt says otherwise, by our optimiser, in which a learned potential only chooses the next point. Each energy is then a single point with a search for lower electronic states, magnetic ones included. The values in HSE06-D3(BJ), rev-vdW-DF2, RPBE and ωB97M-V are such single points on r²SCAN+rVV10's structures, and not those methods' own minima or saddles. RPBE has no dispersion term, so can put a state that dispersion binds, as it does a large adsorbed molecule, far too high.", "search": "Each changed surface was searched with the potential PET-MAD-S 1.6, learned from r²SCAN without spin, with D3(BJ) added, in 432 relaxations from random starts, short hot dynamics, ligands placed anew and hops of anions. Only forms in which every ligand is whole and bonded to some metal atom or the new centre, and no other metal atom has moved by over 1.6 Å, were counted. Those counts include a deeper search, from new starts and with more moves of anions, for the surface with 1 Ta in place of its Al atom, and 2 Cl adsorbed. Molecules' shapes and spins were searched with the learned potential OrbMol-v2. DFT relaxed the lowest one or few of each, and its own lowest is given. A lower form may exist."}, "known_errors": ["This sort of step hasn't been checked against measurements on surfaces.", "A search with twice the effort and another seed led DFT to a form of one of the changed surfaces over 0.1 eV lower in 11 of 46 repeated cases (by up to 1.33 eV). Those repeats were made without any deeper search. On halides, slabs with 1.5 to 2.1 times the atoms changed 12 cases' energies by 0.076 eV on average (2.1% of their mean size), and by at most 0.22. VASP, on the same structures and where it found the same total moments, changed 26 cases' energies by 0.035 eV on average (1.3% of their mean size), and by at most 0.18. A finer k-mesh changed 24 cases' energies by 0.007 eV on average (0.2% of their mean size), and by at most 0.08.", "With two or more ligands on the atom, one search alone can miss a far lower form. ", "Molecules and crystals passed our check of the changes between like cases, against measured or tabulated enthalpies, which include the vibrations that these energies lack. r²SCAN+rVV10's mean errors, with their shares of the enthalpies' mean size, were 0.17 eV (5%) for 19 sublimations of halides, 0.10 eV (9%) for 13 gaseous dimers and adducts, 0.31 eV (33%) for 9 gas reactions that each exchange two to four F for Cl (half of it from InF₃ alone) and 0.33 eV (35%) for 4 reactions that form gaseous acetylacetonates. In the first two groups its values mostly lie above the enthalpies. On r²SCAN+rVV10's structures the four shares were 4, 8, 50 and 52% in HSE06-D3(BJ); 11, 10, 39 and 46% in rev-vdW-DF2; 43, 42, 41 and 53% in RPBE; 4, 5, 35 and 24% in ωB97M-V.", "Energies are electronic ones, extrapolated to no smearing, with no zero-point, thermal or entropy terms and no spin–orbit coupling. They hold for this slab and coverage, and the slab's size wasn't varied for this case.", "These are differences between minima. No barrier was calculated, nor any decomposition of the ligands, and each gas is the one written molecule, though some would condense or form larger ones.", "A conversion counts from the free reagent and the bare surface, so it includes the binding of all that stays. The merely adsorbed reagent may lie far lower, so a negative value doesn't show that the oxide is etched."], "doubts": ["This is one patch of 1.1 nm² of one glass, whose sites differ from each other and from other patches'."], "values": [{"quantity": "energy of the conversion", "definition": "[the starting surface] + TaCl₅ → [the surface with 1 Ta in place of its Al atom, and 2 Cl adsorbed] + AlCl₃", "eV": {"r²SCAN+rVV10": -1.68, "HSE06-D3(BJ)": -1.85, "rev-vdW-DF2": -1.54, "RPBE": -1.47, "ωB97M-V": -1.85}, "agreement": "The 4 methods with dispersion agree on the sign, and span 0.31 eV, or 18% of r²SCAN+rVV10's value. RPBE, without dispersion, has the same sign as r²SCAN+rVV10."}], "states": {"about": "All of these are r²SCAN+rVV10's, unless a key names another method. An atom's number is its place in the cell, and a bonded neighbour is any atom within about 1.3 times the sum of the covalent radii. A slab's gap and edges are those of the whole thin slab at its k-points, surface states and underside included, so they aren't the material's own. Where a molecule has no bound empty level, its LUMO is a state of its box. The dipole is the whole cell's, and is positive where its positive end is on top. Numbers differ from state to state. Positions are those of the reacting atom, its ligands and their bonded neighbours, or of the atoms around a vacancy, with the vacuum along +z.", "each": [{"state": "the starting surface", "formula": "Al₃₆H₆O₅₇", "bonded_neighbours_Å": {"Al88": "O71 1.67, O82 1.67, O61 1.76"}, "bonds_that_tie_it_to_the_surface_Å": {"Al88": [1.67, 1.67, 1.76]}, "bader_charges_e": {"Al88": 2.54}, "gap_eV": {"r²SCAN+rVV10": 4.33, "HSE06-D3(BJ)": 5.39}, "band_edges_from_the_vacuum_eV": {"r²SCAN+rVV10": {"highest_filled": -7.2, "lowest_empty": -2.87}, "HSE06-D3(BJ)": {"highest_filled": -8.03, "lowest_empty": -2.64}}, "dipole_e_Å": -0.65, "positions_Å": "O61 0.70 5.59 14.79; O71 -1.60 6.80 16.09; O82 1.18 8.15 15.52; Al88 -0.02 6.99 15.59"}, {"state": "TaCl₅", "formula": "TaCl₅", "bonded_neighbours_Å": {"Ta1": "Cl5 2.27, Cl4 2.27, Cl6 2.27, Cl2 2.32, Cl3 2.32"}, "bader_charges_e": {"Ta1": 2.56, "Cl6": -0.5}}, {"state": "the surface with 1 Ta in place of its Al atom, and 2 Cl adsorbed", "formula": "Al₃₅TaH₆O₅₇Cl₂", "other_starts_relaxed_by_dft_lie_higher_by_eV": [0.0, 0.12, 0.2], "bonded_neighbours_Å": {"Ta99": "O71 1.79, O82 1.83, O61 1.89, Cl101 2.27"}, "bonds_that_tie_it_to_the_surface_Å": {"Ta99": [1.79, 1.83, 1.89]}, "ligands'_bonds_to_metal_atoms_Å": ["Cl: Cl100–Al75 2.18", "Cl: Cl101–Ta99 2.27"], "bader_charges_e": {"Ta99": 2.81, "Cl100": -0.83, "Cl101": -0.55, "sum over the ligands": -1.39}, "gap_eV": {"r²SCAN+rVV10": 3.86, "HSE06-D3(BJ)": 5.02}, "band_edges_from_the_vacuum_eV": {"r²SCAN+rVV10": {"highest_filled": -7.29, "lowest_empty": -3.43}, "HSE06-D3(BJ)": {"highest_filled": -8.09, "lowest_empty": -3.07}}, "dipole_e_Å": -0.6, "positions_Å": "O61 0.74 5.56 14.74; O71 -1.61 6.96 16.04; Al75 -1.63 2.63 15.10; O82 1.21 8.04 15.71; Ta99 0.15 6.62 16.18; Cl100 -3.08 2.06 16.63; Cl101 0.75 5.83 18.22"}, {"state": "AlCl₃", "formula": "AlCl₃", "bonded_neighbours_Å": {"Al1": "Cl3 2.07, Cl2 2.07, Cl4 2.07"}, "bader_charges_e": {"Al1": 2.44, "Cl2": -0.81, "Cl3": -0.81, "Cl4": -0.81}, "homo_lumo_gap_eV": {"r²SCAN+rVV10": 6.52, "HSE06-D3(BJ)": 7.15}, "positions_Å": "Al1 7.82 7.93 7.70; Cl2 9.74 7.46 7.12; Cl3 6.27 7.79 6.35; Cl4 7.44 8.53 9.64"}]}, "run_times": ["r²SCAN+rVV10 relaxation in our DFT code, with the learned potential PET-MAD choosing the steps, 5 runs (99 to 101 atoms): 74 to 150 s each on 16 vCPUs (AMD EPYC, Intel Xeon).", "r²SCAN+rVV10 single point in our DFT code, with a search for lower electronic states, 5 runs (99 to 101 atoms): 62 to 207 s each on 16 vCPUs (AMD EPYC, Intel Xeon).", "search for low forms with the learned potential PET-MAD and D3(BJ), 4 runs (101 atoms): 1,970 to 3,187 s each on 16 vCPUs (AMD EPYC).", "search for low forms with the learned potential PET-MAD and D3(BJ), 2 runs (99 atoms): 2,168 to 2,262 s each on 32 vCPUs (AMD EPYC).", "rev-vdW-DF2 single point in our DFT code, with a search for lower electronic states, 2 runs (99 to 101 atoms): 41 to 213 s each on 16 vCPUs (AMD EPYC, Intel Xeon).", "RPBE single point in our DFT code, with a search for lower electronic states, 2 runs (99 to 101 atoms): 29 to 36 s each on 16 vCPUs (AMD EPYC).", "HSE06-D3(BJ) single point in our DFT code, with a search for lower electronic states (99 atoms): 18 s on one H200.", "ωB97M-V single point in our DFT code, with a search for lower electronic states (99 atoms): 24 s on one H200.", "search for a molecule's low forms with the learned potential OrbMol-v2, 2 runs (4 to 6 atoms): 10 to 12 s each on 8 vCPUs (AMD EPYC, Intel Xeon).", "r²SCAN+rVV10 relaxation of a molecule in our DFT code, with the learned potential OrbMol-v2 choosing the steps, 2 runs (4 to 6 atoms): 15 to 29 s each on 16 vCPUs (AMD EPYC).", "r²SCAN+rVV10 single point of a molecule in our DFT code, with a search for lower electronic states, 2 runs (4 to 6 atoms): 30 to 105 s each on 8 vCPUs (AMD EPYC).", "rev-vdW-DF2 single point of a molecule in our DFT code, with a search for lower electronic states, 2 runs (4 to 6 atoms): 22 to 66 s each on 8 vCPUs (AMD EPYC).", "RPBE single point of a molecule in our DFT code, with a search for lower electronic states, 2 runs (4 to 6 atoms): 10 to 36 s each on 8 vCPUs (AMD EPYC).", "HSE06-D3(BJ) single point of a molecule in our DFT code, with a search for lower electronic states (6 atoms): 8 s on one H200.", "ωB97M-V single point of a molecule in our DFT code, with a search for lower electronic states (6 atoms): 14 s on one H200.", "HSE06-D3(BJ) single point in our DFT code, with a search for lower electronic states (101 atoms): 13 s on one H100.", "ωB97M-V single point in our DFT code, with a search for lower electronic states (101 atoms): 27 s on one H100.", "HSE06-D3(BJ) single point of a molecule in our DFT code, with a search for lower electronic states (4 atoms): 23 s on 8 vCPUs (AMD EPYC).", "ωB97M-V single point of a molecule in our DFT code, with a search for lower electronic states (4 atoms): 54 s on 8 vCPUs (AMD EPYC)."]}